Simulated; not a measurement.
{"property": "capture of carriers at a defect's level", "host": "α-Al₂O₃", "formula": "Al2O3", "space_group": "R-3c", "defect": "Y on a site of Al next to Zr on a site of Al", "symbol": "Y_Al–Zr_Al", "level": "(0/-1)", "method": "Every value is calculated by DFT, and not measured, in our plane-wave PAW DFT code. Each is under its method's name: the screened hybrid HSE06; DD-r²SCAN, which is r²SCAN with a share of 1/ε∞ = 0.322 of unscreened exact exchange; the middle-range hybrid HISS; or plain r²SCAN, whose gap is too narrow. The cell has 190 sites, on r²SCAN's lattice, with one mean-value k-point and smooth cutoffs centred on 510 eV (HSE06 and HISS) and 540 eV (DD-r²SCAN and r²SCAN). Each charge's start came from a search of many sites, shapes and spins in r²SCAN and HSE06, on an earlier build. HSE06 relaxed those starts. To find two states that a downhill path joins, one charge's structure is then given the other charge and relaxed. Each method relaxed both states at those spins, and followed each along the line through the minima, with closed shells kept unpolarised. Lower electronic states were searched for at both minima's structures, and not at the other points. The points take a looser SCF tolerance than the default, which moved a test's energy by under 0.2 meV. Where the carrier leaves its orbital on the defect, the difference of the two curves is extended as a straight line. Levels have Kumagai and Oba's correction (Phys. Rev. B 89, 195205), and count from that method's own band edges. The ions beyond the cell are added, as a second vibration that a point charge displaces, to the relaxation energies, Huang–Rhys factors, light, barriers and cross-sections. Cross-sections follow Alkauskas, Yan and Van de Walle (Phys. Rev. B 90, 075202), on each method's anharmonic curves. All take HSE06's electron–phonon coupling with the bands within 26 meV of the edge, uncorrected for the cell's charge, and a point charge's Sommerfeld factor at HSE06's harmonic mean mass. That analysis is by our own code. There is no spin–orbit coupling, dispersion term, vibrational entropy or narrowing of the gap by vibrations.", "lab_check": {"result": "This kind missed most of the marks that were set before it was compared with measurements. Only its levels passed. The figures are HSE06's, mostly for Si, Ge and GaN, and no gate oxide or silicon nitride was checked.", "levels": "Passed in HSE06 and DD-r²SCAN, and missed in the other two. 55 of 57 were found, and missed by 0.13 eV on average (10% of the gap), and by up to 0.67. DD-r²SCAN's missed by 0.13, HISS's by 0.18 and r²SCAN's by 0.28. Differences within a host missed by 0.14 eV, which is 90% of their mean size, though those over 0.2 eV had the right sign in 93% of pairs. The only three in oxides (Ga₂O₃ and ZnO) were all about 0.4 eV too shallow (34 to 71% of their depth). HSE06's gaps of GaN and AlN are 8% too narrow, and the other hybrids' 5 to 16% too wide. Oxides' gaps may be further off.", "relaxation_energies": "Missed. 20 were too large by 0.17 eV on average (53% of the measured mean), as an offset and not a factor, and the other hybrids' were larger still. In GaN about 0.07 eV of that comes from how the measured ones are defined. Changes within a host were good to 28%, and those over 0.1 eV had the right sign in 96% of pairs. Ten phonon energies were 37% too low, largely as they leave out the ions beyond the cell.", "light": "Missed. All 16 energies were too low, by 0.45 eV on average (17%; DD-r²SCAN's missed by 12% and HISS's by 11%) and by up to 1.3 in ZnO, though changes over 0.2 eV within a host all had the right sign. Ten widths in GaN were within 11% on average, but their order was unreliable.", "cross_sections": "Missed badly. 30 of 44 got a value. The 16 that release under three times their relaxation energy were off by a median factor of 10, and by up to 10⁵. The other 14 were off by a median factor of about 6,000, and by up to 10¹⁰ or more, nearly all too low, as were all 7 at attractive centres.", "barriers": "Missed. The cross-sections' own had a value for only 11, which missed by 0.02 eV on average, or as much as their size. Of the 16 classical barriers on the curves, 8 were under 0.1 eV, and the rest were 0.12 to 2.3 eV. So a high barrier or a small cross-section here doesn't show that the real capture is slow."}, "known_error": "A random sample, of 69 levels of 25 defects, was repeated in HSE06 in a cell about twice as large, at one k-point. In gaps over 2 eV the levels moved by 0.3% of the gap on average, the relaxation energies by 1.5% of their mean and the barriers by 5% of theirs. In narrower gaps those were 1.3%, 7% and 27%, the last mostly in a few cases. Cross-sections typically moved under twofold, but at worst by over 10⁵ (in Ge). By the later, fuller set of those repeats, about one in nine distances between the minima, and one in seven Huang–Rhys factors, moved by 10% or more. Searching 26 crossings in all coordinates changed their barriers by about 20% of their mean, and lowered 5 by over 0.1 eV. In a small cell, VASP's HSE06 repeated 172 sums of the two relaxation energies to 0.3% of their mean in the wider gaps, and to 0.5% in the narrower. In one more it ended in another electronic state, and was 55% higher. A barrier that rests on an extended curve is rough. Searching 61 defects again, with three times the random moves, found a lower state at 7 of their 183 stable charges (4%).", "definitions": "Q is the mass-weighted distance along the straight line from the higher charge's minimum (x = 0) to the lower's (x = 1). A charge's relaxation energy is its energy at the other's structure above its own minimum. Its phonon energy is from the cell's curvature along Q about that minimum, and its Huang–Rhys factor counts the phonons in its relaxation. A barrier on the curves is the least classical energy at which the two states meet, with the carrier at its band's edge. Tunnelling or a crossing off the line can make a real activation energy far lower, and a repulsive centre's field adds to it. Marcus's is (released − λ)²/4λ, for the mean relaxation energy λ, where the two are within twofold. A capture is inverted if it releases more than the final charge's relaxation energy. Light's energies are vertical ones, between the level and that band's edge. They're given where they lie in the gap and both charges keep the carrier on the defect, and don't show that it glows. A width is at half height, for a Gaussian. It takes one vibration along the line for all those in the cell, and so is narrower than they would give wherever soft and stiff ones both take part. A cross-section is for direct capture by many phonons alone, into one final structure, and is the coefficient over √(3kT/m), with the density-of-states mass. It leaves out capture through excited or hydrogen-like states, other vibrations, Auger capture and light, so a real one can be far larger. The carrier is taken to be in its band, though many oxides trap holes by themselves. A host's atom between the sites, with an empty site beside it, has sometimes just swung aside by about 1 Å, with its bonds whole. A small v is a vacancy.", "notes_with_values_in_HSE06_unless_they_name_another_method": ["Some of these results are doubtful; see the notes after them."], "band_gap_eV": {"HSE06": 8.11, "DD-r²SCAN": 10.15, "HISS": 9.45, "r²SCAN": 7.15}, "level_above_valence_band_eV": {"HSE06": 6.81, "DD-r²SCAN": 7.89, "HISS": 7.54, "r²SCAN": 5.99}, "distance_between_the_minima_u½Å": {"HSE06": 2.0, "DD-r²SCAN": 1.98, "HISS": 1.95, "r²SCAN": 2.1}, "longest_move_of_an_atom_Å": {"HSE06": 0.14, "DD-r²SCAN": 0.14, "HISS": 0.13, "r²SCAN": 0.14}, "part_of_each_relaxation_energy_from_ions_beyond_the_cell_eV": 0.39, "states": [{"charge": 0, "net_spin_μB": 1, "structure_in_HSE06": "One Zr lies on a 6-fold site of Al, with 6 O at 2.00 to 2.19 Å. One Y lies on a 6-fold site of Al, with 6 O at 2.06 to 2.28 Å. Those two atoms are 2.88 Å apart.", "relaxation_energy_eV": {"HSE06": 1.19, "DD-r²SCAN": 1.24, "HISS": 1.23, "r²SCAN": 1.18}, "phonon_energy_meV": {"HSE06": 40, "DD-r²SCAN": 42, "HISS": 43, "r²SCAN": 38}, "Huang_Rhys_factor": {"HSE06": 23.0, "DD-r²SCAN": 24.0, "HISS": 23.0, "r²SCAN": 24.0}}, {"charge": -1, "net_spin_μB": 2, "structure_in_HSE06": "One Zr lies on a 6-fold site of Al, with 6 O at 2.09 to 2.22 Å and 1 Y at 2.70 Å. One Y lies on a 6-fold site of Al, with 6 O at 2.10 to 2.30 Å and 1 Zr at 2.70 Å. Those two atoms are 2.70 Å apart.", "relaxation_energy_eV": {"HSE06": 1.14, "DD-r²SCAN": 1.2, "HISS": 1.19, "r²SCAN": 1.14}, "phonon_energy_meV": {"HSE06": 40, "DD-r²SCAN": 42, "HISS": 43, "r²SCAN": 38}, "Huang_Rhys_factor": {"HSE06": 22.0, "DD-r²SCAN": 23.0, "HISS": 22.0, "r²SCAN": 23.0}}], "electron_capture": {"reaction": "Y_Al–Zr_Al(0) + e⁻ → Y_Al–Zr_Al(-1)", "centre": "neutral", "energy_released_eV": {"HSE06": 1.31, "DD-r²SCAN": 2.26, "HISS": 1.91, "r²SCAN": 1.16}, "barrier_on_the_curves_eV": {"HSE06": 0.01, "r²SCAN": 0.0}, "Marcus's_barrier_eV": {"HSE06": 0.0, "DD-r²SCAN": 0.22, "HISS": 0.1, "r²SCAN": 0.0}, "emitted_light_eV": {"HSE06": 0.16, "DD-r²SCAN": 1.06, "HISS": 0.72}, "its_width_at_0_K_eV": {"DD-r²SCAN": 0.64}, "absorbed_light_that_frees_the_carrier_eV": {"HSE06": 2.5, "DD-r²SCAN": 3.5, "HISS": 3.14, "r²SCAN": 2.35}, "direct_multiphonon_cross_section_at_300_K_cm²": {"HSE06": 5e-16, "DD-r²SCAN": 4.5e-18, "HISS": 5.2e-17, "r²SCAN": 6.3e-16}, "its_range_among_the_hybrids_in_decades": 2.0, "in_HSE06": {"coupling_eV_per_u½Å": 0.011, "coupling_taken_at": "Y_Al–Zr_Al(-1)", "Sommerfeld_factor_at_300_K": 1.0, "coefficient_at_300_K_cm³_per_s": 9.5e-09, "cross_section_cm²": {"150 K": 7.2e-16, "450 K": 4e-16}, "its_activation_energy_near_300_K_eV": -0.01}}, "hole_capture": {"reaction": "Y_Al–Zr_Al(-1) + h⁺ → Y_Al–Zr_Al(0)", "centre": "attractive", "energy_released_eV": {"HSE06": 6.81, "DD-r²SCAN": 7.89, "HISS": 7.54, "r²SCAN": 5.99}, "barrier_rests_on_an_extended_curve_in": "HSE06, DD-r²SCAN, HISS and r²SCAN", "barrier_on_the_curves_eV": {"HSE06": "over 2.5", "DD-r²SCAN": "over 2.5", "HISS": "over 2.5", "r²SCAN": "over 2.5"}, "Marcus's_barrier_eV": {"HSE06": "over 2.5", "DD-r²SCAN": "over 2.5", "HISS": "over 2.5", "r²SCAN": "over 2.5"}, "emitted_light_eV": {"HSE06": 5.62, "DD-r²SCAN": 6.65, "HISS": 6.3, "r²SCAN": 4.8}, "its_width_at_0_K_eV": {"HSE06": 0.65, "DD-r²SCAN": 0.66, "HISS": 0.66, "r²SCAN": 0.64}, "absorbed_light_that_frees_the_carrier_eV": {"HSE06": 7.95, "DD-r²SCAN": 9.09, "HISS": 8.73, "r²SCAN": 7.12}, "doubts_on_the_cross_section": "In HSE06 the capture releases over three times its relaxation energy, where one vibration gives far too little, and other routes usually take over. An attractive centre often captures much faster through its hydrogen-like states.", "direct_multiphonon_cross_section_at_300_K_cm²": {"HSE06": "under 1e-24", "DD-r²SCAN": "under 1e-24", "HISS": "under 1e-24", "r²SCAN": "under 1e-24"}, "in_HSE06": {"coupling_eV_per_u½Å": 0.013, "coupling_taken_at": "Y_Al–Zr_Al(0)", "Sommerfeld_factor_at_300_K": 15.0}}, "agreement_between_methods": {"the_level_lies": {"in the gap's upper half": "HSE06, DD-r²SCAN, HISS and r²SCAN"}, "the_lower_barrier_on_the_curves_is": {"the electron's": "HSE06, DD-r²SCAN, HISS and r²SCAN"}, "the_electron's_capture_is": {"inverted": "HSE06, DD-r²SCAN, HISS and r²SCAN"}, "the_hole's_capture_is": {"inverted": "HSE06, DD-r²SCAN, HISS and r²SCAN"}, "range_of_λ_among_the_hybrids_as_percent_of_its_mean": 5}, "atoms_in_HSE06": {"orbital_that_takes_the_carrier": "By Löwdin's projections at x = 0.5 and one k-point, which can make like atoms differ, it has 70% on Zr1 (mostly d) and 12% on Y1 (mostly d), and 0% on the half of the atoms that is furthest from the defect.", "bonds_and_near_distances_that_change_most_Å_from_0_to_-1": ["Zr1–Y1 2.88 → 2.70", "O12–Y1 3.153 → 3.310", "O13–Y1 3.178 → 3.296", "O11–Y1 3.144 → 3.251", "O1–Zr1 1.996 → 2.085", "O2–Zr1 2.054 → 2.124", "O1–Al1 2.018 → 1.957"], "columns": "atom | place at x = 0, in Å from the defect's middle | move to x = 1, in Å | moments at x = 0 and 1, in μB | Bader charges likewise", "nearest_atoms": ["Zr1 | 0.05 1.37 -0.42 | -0.04 -0.06 0.07 | 0.60 1.09 | 2.24 1.81", "Y1 | -0.05 -1.37 0.42 | 0.04 0.07 -0.11 | 0.13 0.34 | 2.13 1.97", "O1 | 1.89 1.45 -1.18 | 0.02 0.03 0.01 | 0.01 0.05 | -1.62 -1.67", "O2 | -1.08 2.91 -1.19 | -0.01 0.00 -0.04 | 0.03 0.05 | -1.65 -1.68", "O3 | -2.00 -1.49 1.06 | 0.04 -0.01 0.00 | 0.00 0.01 | -1.65 -1.67", "O4 | -0.87 -0.24 -1.34 | -0.03 -0.01 -0.07 | 0.05 0.07 | -1.60 -1.63", "O5 | 1.07 -3.00 1.07 | 0.00 0.03 0.01 | 0.01 0.01 | -1.66 -1.67", "O6 | 0.92 0.31 1.21 | 0.00 -0.01 0.10 | 0.03 0.05 | -1.60 -1.62", "O7 | -1.52 1.39 1.08 | -0.05 0.04 0.07 | 0.01 0.04 | -1.65 -1.67", "O8 | 0.80 2.75 1.10 | 0.01 0.00 0.04 | 0.02 0.02 | -1.66 -1.68", "O9 | 1.51 -1.42 -1.21 | 0.04 -0.07 -0.06 | 0.00 0.03 | -1.67 -1.68", "O10 | -0.83 -2.75 -1.23 | -0.01 -0.01 -0.03 | 0.01 0.01 | -1.68 -1.68", "Al1 | 2.45 2.79 0.23 | -0.03 -0.02 -0.01 | 0.01 0.02 | 2.59 2.59", "O11 | -1.66 -4.01 1.01 | 0.00 -0.01 0.00 | 0.00 0.00 | -1.72 -1.73", "O12 | -0.73 -2.84 3.13 | 0.00 -0.01 0.02 | 0.00 0.00 | -1.72 -1.73", "O13 | -0.92 -0.02 3.16 | -0.01 0.01 0.04 | 0.00 0.00 | -1.72 -1.73"]}, "curves_in_HSE06": {"columns": "x | Q in u½Å | the cell's energy in eV above its own minimum, of Y_Al–Zr_Al(0) | of Y_Al–Zr_Al(-1). Brackets mark a point that the curve leaves out, as one charge's electrons are changing their state there or before it, and a dash one that wasn't obtained.", "points": ["-1.85 | -3.70 | 2.598 | –", "-1.35 | -2.70 | 1.396 | –", "-0.88 | -1.76 | 0.597 | (2.350)", "-0.42 | -0.84 | 0.138 | 1.480", "0.00 | 0.00 | 0.000 | 0.748", "0.25 | 0.50 | 0.049 | 0.426", "0.50 | 1.00 | 0.197 | 0.191", "0.75 | 1.50 | 0.445 | 0.048", "1.00 | 2.00 | 0.793 | 0.000", "1.43 | 2.85 | 1.621 | 0.145", "1.87 | 3.73 | 2.779 | 0.606", "2.31 | 4.61 | (4.100) | 1.405", "2.77 | 5.53 | – | 2.604"]}, "host_crystal": {"primitive_cell_Å": ["-4.7596 0.0000 0.0000", "2.3798 -4.1219 0.0000", "-2.3798 1.3740 4.3321"], "supercell_matrix": [[-2, -3, -1], [0, 2, -1], [3, 0, -1]], "nearest_image_Å": 12.7, "means_over_directions_in_r²SCAN": {"optical_permittivity": 3.1, "static_permittivity": 10.1, "mean_longitudinal_optical_phonon_meV": 108}, "masses_of_one_band_and_valley_in_HSE06": {"electron": {"density_of_states": 0.38, "harmonic_mean": 0.38}, "hole": {"density_of_states": 2.1, "harmonic_mean": 0.9}}}, "notes_on_the_results": {"notes_with_values_in_HSE06_unless_they_name_another_method": ["This Y_Al–Zr_Al(0) lies 0.10 eV above the lowest that was found at that charge, and so is metastable. The level between the two charges' lowest states is at 6.91 eV from the valence band's edge."]}, "run_times": ["HSE06 relaxation and search for lower electronic states in our DFT code, 4 runs (190 atoms): 26 to 69 s each on one H100.", "HSE06 in our DFT code: both charges' relaxations, the points of both curves, and the searches for lower electronic states (190 atoms): 246 s on one H100.", "HSE06 relaxation of the perfect supercell, and band edges in the primitive cell, in our DFT code (190 atoms): 22 s on one H200.", "HSE06 electron–phonon couplings with the band edges in our DFT code (190 atoms): 163 s on one H100.", "DD-r²SCAN in our DFT code: both charges' relaxations, the points of both curves, and the searches for lower electronic states (190 atoms): 335 s on one H100.", "DD-r²SCAN relaxation of the perfect supercell, and band edges in the primitive cell, in our DFT code (190 atoms): 14 s on one H200.", "HISS in our DFT code: both charges' relaxations, the points of both curves, and the searches for lower electronic states (190 atoms): 314 s on one H100.", "HISS relaxation of the perfect supercell, and band edges in the primitive cell, in our DFT code (190 atoms): 28 s on one H200.", "r²SCAN in our DFT code: both charges' relaxations, the points of both curves, and the searches for lower electronic states (190 atoms): 931 s on 32 vCPUs (Intel Xeon 6975P-C).", "r²SCAN relaxation of the perfect supercell, and band edges in the primitive cell, in our DFT code (190 atoms): 12 s on 32 vCPUs (AMD EPYC)."]}